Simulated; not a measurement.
{"formula": "SrNi2As2", "space_group": "I4/mmm", "property": "surface energy and work function", "of": {"face": "(0 0 1)", "termination": "half a plane of Sr, with As at 1.60 Å beneath it as cut"}, "method": {"name": "r²SCAN on a slab", "program": "dft", "known_error": "In our r²SCAN tests, work functions were 0.2 eV too low on average and up to 0.7 (37 faces of 16 crystals), and five elements' mean surface energies within 21% of measurement; compounds' are untested."}, "notes": ["The surface stress is rough: in our test on one face of a metal, it went from 0.8 to 1.9 N/m with the mesh and the thickness.", "The cut leaves half of one plane on each side, and a face that ends in a whole plane can have very different values.", "The cut breaks 24.0 Sr–As (3.30 Å) bonds per nm², for the two new faces together.", "The slab is bare and stoichiometric. A learned potential (PET-OMat) chose its cut and starting positions, from which r²SCAN relaxed it. A reconstruction may have been missed, and no other thickness was tried."], "values": {"surface_energy_J_per_m2": 0.86, "work_function_eV": 1.94, "tensile_surface_stress_averaged_over_directions_N_per_m": 0.8, "outer_atoms_move_out_from_slab_middle_A": {"Sr": -0.42}}, "structure": {"cell": {"a": 4.082, "c": 10.959}, "sites": [["Sr", "2a", 0, 0, 0], ["Ni", "4d", 0, 0.5, 0.25], ["As", "4e", 0, 0, 0.3543]], "relaxed_in": "r²SCAN", "starting_structure": "a calculated one from the Materials Project", "slab": {"atoms": 30, "thickness_A": 16.4, "surface_cell": {"a": 4.08, "b": 8.16, "gamma": 90.0}}}, "ground_state": {"method": "r²SCAN", "program": "dft", "energy_above_hull_meV_per_atom": 0, "magnetic_order": "none"}, "notes_on_the_results": {"notes": ["Another cut of this face gives 0.86 J/m², as the mean of its two sides."]}, "run_times": {"this_property": ["The learned potential PET-OMat, first guess at the structure, which DFT may not use (5 atoms): 8 s on 4 vCPUs (Intel Xeon).", "The learned potential PET-OMat, screening and relaxations of candidate slabs, 3 runs (at most 112 atoms): from 39 s (1 face) to 2.0 min (12 faces) on 16 vCPUs, summing to 3.4 min.", "r²SCAN relaxation in a fixed cell, 4 runs (cell with vacuum): from 33 s (20 atoms, 81 k-points, 5 steps) to 79 s (30 atoms, 45 k-points, 5 steps) on 16 vCPUs (AMD EPYC), summing to 3.9 min.", "r²SCAN single point, 5 runs: from 30 s (10 atoms, 1,176 k-points) to 99 s (30 atoms, 98 k-points, cell with vacuum) on 16 vCPUs (AMD EPYC), summing to 5.2 min.", "r²SCAN single point, 2 runs (5 atoms): 59 s (3,332 k-points) and 78 s (2,352 k-points) on 4 vCPUs (AMD EPYC).", "Together these used 3.5 vCPU-hours.", "These runs were for 4 cuts of its faces together."]}}